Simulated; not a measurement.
{"formula": "HfTiPd6", "space_group": "P4/mmm", "property": "plasma frequency and Fermi velocity", "method": {"name": "r²SCAN", "program": "The DFT code and BoltzTraP2 26.3.1", "known_error": "In our tests on 28 metals, its plasma frequencies missed the measured ones by 13% in the median and were mostly too high, most of all in the magnets Fe and FeSn, at 1.7 and 2.6 times the measured."}, "notes": ["BoltzTraP2 interpolated the bands from 89 irreducible k-points. The sums over the Fermi surface are at 300 K, without spin–orbit coupling. The plasma frequency is Drude's, unscreened. All electrons are taken to have one mean free path λ, which isn't calculated. Correlations that make electrons heavier are left out.", "These are the figures of the magnetic order that is given, and can change much with that order."], "caution": "The crystal's structure or ground state is in some doubt; see the notes after the results.", "structure": {"cell": {"a": 3.939, "c": 7.874}, "sites": [["Hf", "1a", 0, 0, 0], ["Ti", "1b", 0, 0, 0.5], ["Pd", "1c", 0.5, 0.5, 0], ["Pd", "1d", 0.5, 0.5, 0.5], ["Pd", "4i", 0, 0.5, 0.2551]], "relaxed_in": "r²SCAN", "starting_structure": "a calculated one from the Alexandria database"}, "values": {"plasma_frequency_eV": 2.13, "rms_fermi_velocity_1e5_m_per_s": 3.95, "resistivity_times_mean_free_path_1e-16_ohm_m2": 49.8, "lowest_plasma_frequency_eV": 1.82, "highest_plasma_frequency_eV": 2.27, "resistivity_times_mean_free_path_along_best_axis_1e-16_ohm_m2": 40.7, "resistivity_times_mean_free_path_along_worst_axis_1e-16_ohm_m2": 90.1}, "ground_state": {"method": "r²SCAN", "program": "dft", "energy_above_hull_meV_per_atom": 12, "magnetic_order": "antiferromagnetic", "kind_of_order_is_decided_in_this_method": false}, "notes_on_the_results": {"notes": ["The plasma frequency is 2.27 eV in the ab plane and 1.82 along c, with a root mean square of 2.13. On their own k-mesh, these sums have 0.17 states per eV and atom at the Fermi level.", "The resistivity times λ is 40.7 × 10⁻¹⁶ Ω m² in the ab plane and 90.1 along c, with a harmonic mean of 49.8.", "The remaining notes are on the crystal's structure and ground state.", "The magnetic order is undecided, since the lowest states are too close to rank with confidence. DFT often gives a metal weak moments that the real one lacks, so this one's may not be real."]}, "run_times": {"this_property": ["r²SCAN single point with band energies, 4 runs (16 atoms, 400 k-points, spin-polarised): from 38 s (bands at 38 k-points) to 73 s (bands at 160 k-points) on 16 vCPUs (AMD EPYC), summing to 3.8 min.", "BoltzTraP2, band interpolation and Boltzmann transport, 2 runs (16 atoms, 16 bands): 8 s (38 irreducible k-points) and 11 s (89 irreducible k-points) on 4 vCPUs (Intel Xeon).", "Together these used 61 vCPU-minutes."]}}